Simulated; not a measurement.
{"material": "amorphous Al₁O₀.₃₃N₀.₇₈ on monolayer WSe₂", "family": "amorphous insulators on monolayer channels", "design": {"channel": "WSe2", "host": "Al", "guest": "Al", "share": 0.3, "nitrogen": 0.7}, "what": "one periodic stack of amorphous Al₁O₀.₃₃N₀.₇₈ and monolayer WSe₂, with two interfaces", "formula": "Al78W12H8N62O28Se24", "method": "A stack is periodic, with one perfect trigonal prismatic sheet of 12 formula units between the two faces of a film of the insulator. The film was melted and quenched alone by the learned potential PET-MAD, with every mass set to 25 u, and four hydrogens on each face, which extra anions balance (two H₂O in an oxide). Restraints kept it within 21 Å, the anions apart, and each hydrogen on an anion near its face. That potential, with D3's dispersion, laid the sheet on the film and set the stack's height. Then r²SCAN+rVV10 relaxed its atoms for up to about eight steps at Γ, and r²SCAN at one other k-point lined up the sheet and the film's middle by the potentials at their atoms. The insulator's edges are medians over 6 cells of the glass alone, which PET-MAD quenched and r²SCAN relaxed. They are from PBE0 with 1/ε∞ of exact exchange, in one snapshot of PET-MAD's zero-point and 300 K vibrations. The sheet is cut from the 2H crystal, as r²SCAN+rVV10 relaxes that. Its edges are the free sheet's in HSE06, each moved as spin–orbit coupling moves r²SCAN's. The code is our DFT code, but for the crystal, the spin–orbit shifts and the glass's ε∞, which are VASP's.", "check_against_measurements": {"summary": "This method failed its check, against 20 barriers for holes by photoemission on MoS₂ and WS₂ of one or more layers. A change of insulator was 1.31 eV off (root mean square), where 0.5 was allowed and predicting no change gives 1.28. The values were 1.0 eV off, and the worst, one each of TiO₂ and ZnO, 2.5 eV. Three changes of channel on silica were 0.95 eV off, against 0.57. Six conduction edges by internal photoemission were from 0.4 eV too low to 1.4 eV too high. These figures are from before hydrogen was tethered to the anions in the melt. The channel's gap, which the barrier for electrons subtracts, is unchecked, as are the density, the permittivity and the bonds.", "properties": {}}, "caveats": ["The barriers rest on the dipoles of the film's faces, which the potential and the assumed amount of hydrogen set, and the standard errors leave that out. The potential feels no long-range field, and nothing keeps a film unpolarised. So a stack's barriers are for the film's middle, between faces whose own can differ by 2 eV. An insulator that is grown on a sheet may meet it quite differently, and its screening of the sheet's gap isn't included.", "A stack has a gap if r²SCAN gives it over 0.3 eV at its one k-point. The others are averaged in, and the mean is unsound if they are the majority.", "By our own rule, a cell is partly crystallised if its cations' strongest Bragg peak is over half a perfect crystal's. Glassy ones have 0.15 to 0.4 of it, and some lie between.", "The hybrid's gaps of these glasses can miss those of real films by about 2 eV either way. Silica's is 9.9 eV against a measured 8.9 (Afanas'ev and Stesmans, 2000).", "The quick quench leaves defects in some films, such as molecules of water, or silicon with under four anions."], "this_stack": {"electron_barrier_ev": 0.944, "hole_barrier_ev": 1.658, "r2scan_gap_at_one_k_point_ev": 1.864}, "mean_of_all_stacks": {"electron_barrier_ev": 0.983, "hole_barrier_ev": 1.617, "percent_with_a_gap": 100.0}, "partly_crystallised": false, "strongest_bragg_peak_of_the_cations": 0.222, "closest_pair_across_without_hydrogen": {"atoms": "Se–O", "angstrom": 2.73}, "hydrogens_on_no_anion": 0, "oxygens_with_two_or_more_hydrogens": 0, "quench_ps": 13.8, "structure_from_learned_potential": {"lattice_angstrom": [[11.424, 0.0, 0.0], [-5.712, 9.894, 0.0], [0.0, 0.0, 26.708]], "sites_fractional": [["W", 0.1469, 0.6915, 0.062], ["Se", 0.8163, 0.3588, 0.9993], ["Se", 0.8142, 0.3576, 0.1241], ["W", 0.3149, 0.0279, 0.0601], ["Se", 0.9821, 0.6915, 0.9991], ["Se", 0.9816, 0.6915, 0.1247], ["W", 0.147, 0.1905, 0.0617], ["Se", 0.8165, 0.8582, 0.9998], ["Se", 0.8156, 0.8584, 0.1246], ["W", 0.3142, 0.5236, 0.0621], ["Se", 0.9814, 0.1916, 0.9993], ["Se", 0.9814, 0.1913, 0.1243], ["W", 0.4831, 0.8598, 0.0622], ["Se", 0.1479, 0.5242, 0.0001], ["Se", 0.1484, 0.5255, 0.1242], ["W", 0.4815, 0.3572, 0.0609], ["Se", 0.1463, 0.0247, 0.9983], ["Se", 0.1489, 0.0247, 0.1234], ["W", 0.6503, 0.6919, 0.0621], ["Se", 0.3125, 0.3563, 0.9996], ["Se", 0.315, 0.3569, 0.1239], ["W", 0.8157, 0.0249, 0.0619], ["Se", 0.4827, 0.6911, 0.0011], ["Se", 0.4819, 0.6915, 0.124], ["W", 0.649, 0.1917, 0.0611], ["Se", 0.315, 0.8588, 0.0002], ["Se", 0.3146, 0.8627, 0.1222], ["W", 0.8161, 0.5252, 0.0619], ["Se", 0.4835, 0.1927, 0.9978], ["Se", 0.4815, 0.1905, 0.1226], ["W", 0.9818, 0.8577, 0.0618], ["Se", 0.6499, 0.5255, 0.9996], ["Se", 0.648, 0.5237, 0.1237], ["W", 0.9813, 0.3576, 0.062], ["Se", 0.6492, 0.0244, 0.9994], ["Se", 0.649, 0.0259, 0.1243], ["O", 0.4111, 0.9354, 0.8403], ["O", 0.5768, 0.7502, 0.2692], ["N", 0.1674, 0.6237, 0.8002], ["Al", 0.9096, 0.9628, 0.5414], ["Al", 0.9759, 0.0542, 0.6608], ["N", 0.3624, 0.3059, 0.7446], ["N", 0.6734, 0.6465, 0.4981], ["Al", 0.5916, 0.1539, 0.4816], ["Al", 0.4359, 0.5952, 0.6381], ["O", 0.3973, 0.0066, 0.2608], ["N", 0.5986, 0.2972, 0.6991], ["Al", 0.3791, 0.6889, 0.4451], ["O", 0.7252, 0.1159, 0.4671], ["Al", 0.2684, 0.8292, 0.2487], ["N", 0.2154, 0.136, 0.4335], ["N", 0.1015, 0.4701, 0.3289], ["Al", 0.4131, 0.1721, 0.2671], ["Al", 0.2065, 0.1656, 0.3656], ["Al", 0.2427, 0.5098, 0.8049], ["Al", 0.9219, 0.6914, 0.2812], ["Al", 0.6893, 0.5691, 0.6324], ["Al", 0.7174, 0.8455, 0.6671], ["Al", 0.5169, 0.5081, 0.4747], ["N", 0.5622, 0.0166, 0.7416], ["N", 0.367, 0.5274, 0.4643], ["Al", 0.5853, 0.385, 0.3683], ["N", 0.9961, 0.5107, 0.5899], ["N", 0.8431, 0.5046, 0.2792], ["Al", 0.8404, 0.2062, 0.6424], ["Al", 0.906, 0.21, 0.4644], ["Al", 0.7302, 0.8098, 0.4634], ["Al", 0.4056, 0.9627, 0.3268], ["Al", 0.8234, 0.6355, 0.5244], ["N", 0.7111, 0.3297, 0.5068], ["Al", 0.3085, 0.5486, 0.5268], ["N", 0.459, 0.1404, 0.4422], ["N", 0.2884, 0.0182, 0.7145], ["Al", 0.0392, 0.8644, 0.8101], ["Al", 0.4056, 0.7121, 0.2569], ["Al", 0.4396, 0.0343, 0.5766], ["N", 0.7282, 0.5061, 0.574], ["N", 0.8751, 0.0454, 0.2638], ["N", 0.1238, 0.1898, 0.6907], ["Al", 0.8225, 0.4066, 0.5688], ["Al", 0.1294, 0.9318, 0.31], ["N", 0.0812, 0.0369, 0.784], ["N", 0.9533, 0.82, 0.5346], ["Al", 0.8183, 0.8844, 0.8667], ["O", 0.4562, 0.6356, 0.5697], ["N", 0.4289, 0.6738, 0.811], ["N", 0.5074, 0.4867, 0.6517], ["Al", 0.257, 0.6397, 0.3489], ["N", 0.8213, 0.5795, 0.6753], ["O", 0.1249, 0.284, 0.2501], ["Al", 0.0948, 0.5876, 0.4633], ["N", 0.2898, 0.7774, 0.6944], ["N", 0.5701, 0.8261, 0.4422], ["N", 0.209, 0.0817, 0.2562], ["O", 0.99, 0.2626, 0.6095], ["O", 0.743, 0.2605, 0.6095], ["N", 0.5569, 0.2527, 0.3196], ["Al", 0.009, 0.5877, 0.7687], ["Al", 0.2526, 0.3644, 0.6973], ["Al", 0.4332, 0.3008, 0.8076], ["Al", 0.4905, 0.6814, 0.8762], ["N", 0.8177, 0.4803, 0.7801], ["O", 0.1733, 0.9034, 0.8496], ["O", 0.5968, 0.57, 0.7525], ["O", 0.1839, 0.395, 0.5535], ["Al", 0.9251, 0.4178, 0.3035], ["Al", 0.585, 0.8515, 0.3733], ["Al", 0.1139, 0.1596, 0.8365], ["N", 0.0196, 0.5296, 0.7031], ["Al", 0.3717, 0.4694, 0.397], ["N", 0.5159, 0.3249, 0.2308], ["O", 0.8218, 0.0478, 0.7742], ["N", 0.9396, 0.0657, 0.8664], ["N", 0.4327, 0.6423, 0.3638], ["N", 0.9162, 0.8876, 0.4366], ["Al", 0.1063, 0.4422, 0.6045], ["Al", 0.4777, 0.8862, 0.6902], ["O", 0.1037, 0.7987, 0.2626], ["Al", 0.3209, 0.7537, 0.8329], ["N", 0.4785, 0.0138, 0.6425], ["N", 0.935, 0.6139, 0.4713], ["Al", 0.2097, 0.1265, 0.7317], ["N", 0.7267, 0.1911, 0.8336], ["N", 0.4929, 0.4147, 0.4159], ["Al", 0.8058, 0.42, 0.7109], ["Al", 0.0755, 0.2123, 0.5648], ["Al", 0.5212, 0.4094, 0.7087], ["Al", 0.5845, 0.3559, 0.5449], ["Al", 0.2106, 0.4059, 0.2997], ["N", 0.9871, 0.1345, 0.5054], ["N", 0.5333, 0.7517, 0.688], ["O", 0.192, 0.8745, 0.4649], ["N", 0.0303, 0.0399, 0.5953], ["O", 0.8186, 0.2604, 0.7036], ["N", 0.7554, 0.8953, 0.3474], ["O", 0.5659, 0.0068, 0.3563], ["N", 0.3432, 0.7094, 0.8994], ["N", 0.8419, 0.7849, 0.8162], ["N", 0.0691, 0.8008, 0.6462], ["N", 0.6537, 0.83, 0.8902], ["Al", 0.0098, 0.8054, 0.4696], ["Al", 0.5842, 0.2061, 0.6404], ["Al", 0.8746, 0.0904, 0.3394], ["N", 0.9645, 0.1679, 0.4032], ["N", 0.4885, 0.9817, 0.5189], ["N", 0.4864, 0.1712, 0.8009], ["O", 0.2236, 0.6609, 0.4111], ["Al", 0.203, 0.5882, 0.7011], ["Al", 0.5069, 0.5931, 0.3081], ["Al", 0.0792, 0.8967, 0.5873], ["N", 0.0455, 0.043, 0.3337], ["Al", 0.0359, 0.0857, 0.4454], ["N", 0.8427, 0.2487, 0.3351], ["O", 0.5014, 0.213, 0.584], ["Al", 0.3964, 0.2551, 0.4539], ["N", 0.2672, 0.3412, 0.3497], ["O", 0.2924, 0.5101, 0.7398], ["Al", 0.9002, 0.9462, 0.7648], ["Al", 0.6888, 0.3266, 0.8159], ["N", 0.2479, 0.5027, 0.6497], ["N", 0.4564, 0.5153, 0.897], ["O", 0.453, 0.3556, 0.5113], ["Al", 0.9891, 0.6063, 0.6447], ["Al", 0.8233, 0.4286, 0.4522], ["Al", 0.5608, 0.0568, 0.8091], ["O", 0.3546, 0.5368, 0.2688], ["N", 0.1803, 0.3505, 0.8392], ["O", 0.604, 0.5126, 0.3187], ["N", 0.7894, 0.0347, 0.6634], ["N", 0.9734, 0.3976, 0.4456], ["Al", 0.7573, 0.8575, 0.2767], ["Al", 0.2097, 0.8427, 0.7367], ["N", 0.3334, 0.7812, 0.3064], ["N", 0.2549, 0.9221, 0.5747], ["Al", 0.9982, 0.3378, 0.382], ["Al", 0.6218, 0.9506, 0.4951], ["Al", 0.2681, 0.8996, 0.6476], ["Al", 0.9415, 0.7605, 0.6972], ["Al", 0.2877, 0.0152, 0.4225], ["Al", 0.4874, 0.6456, 0.7497], ["O", 0.8289, 0.7629, 0.2585], ["O", 0.7202, 0.3632, 0.3965], ["Al", 0.3293, 0.0501, 0.8452], ["Al", 0.0607, 0.1051, 0.2677], ["Al", 0.7433, 0.0899, 0.7251], ["Al", 0.7273, 0.5849, 0.7958], ["N", 0.2583, 0.6747, 0.5043], ["Al", 0.6332, 0.7258, 0.5547], ["O", 0.9734, 0.7837, 0.3404], ["Al", 0.2904, 0.8496, 0.5165], ["Al", 0.6663, 0.2026, 0.355], ["N", 0.2753, 0.0002, 0.3536], ["Al", 0.3095, 0.3599, 0.8819], ["N", 0.0353, 0.7616, 0.7567], ["Al", 0.9079, 0.8815, 0.367], ["O", 0.7092, 0.7371, 0.6142], ["O", 0.605, 0.4265, 0.8299], ["N", 0.7282, 0.895, 0.5267], ["Al", 0.6529, 0.4128, 0.2749], ["N", 0.301, 0.2006, 0.8593], ["Al", 0.4739, 0.1269, 0.7307], ["N", 0.8779, 0.8808, 0.7003], ["Al", 0.844, 0.1304, 0.8346], ["O", 0.3235, 0.7441, 0.2095], ["H", 0.1832, 0.3082, 0.2209], ["H", 0.8479, 0.0955, 0.2391], ["H", 0.4926, 0.3572, 0.1993], ["H", 0.21, 0.0471, 0.2208], ["H", 0.6523, 0.8899, 0.9179], ["H", 0.2653, 0.6249, 0.9146], ["H", 0.5336, 0.5079, 0.9121], ["H", 0.3649, 0.785, 0.9241]]}, "structure_after_r2scan": {"lattice_angstrom": [[11.424, 0.0, 0.0], [-5.712, 9.894, 0.0], [0.0, 0.0, 26.708]], "sites_fractional": [["W", 0.1297, 0.6925, 0.0646], ["Se", 0.7977, 0.3597, 0.0019], ["Se", 0.7958, 0.3581, 0.1274], ["W", 0.296, 0.0285, 0.0625], ["Se", 0.9633, 0.6922, 0.002], ["Se", 0.964, 0.6924, 0.1277], ["W", 0.128, 0.1913, 0.0646], ["Se", 0.7989, 0.8599, 0.0024], ["Se", 0.7977, 0.8598, 0.1275], ["W", 0.2969, 0.5259, 0.0648], ["Se", 0.9625, 0.1928, 0.0019], ["Se", 0.9626, 0.1925, 0.1274], ["W", 0.4638, 0.8595, 0.0648], ["Se", 0.13, 0.5254, 0.0023], ["Se", 0.1305, 0.5267, 0.1275], ["W", 0.4642, 0.359, 0.0639], ["Se", 0.1271, 0.026, 0.0008], ["Se", 0.1304, 0.0258, 0.1266], ["W", 0.6323, 0.6928, 0.0647], ["Se", 0.2944, 0.3573, 0.0023], ["Se", 0.2967, 0.3583, 0.1269], ["W", 0.7969, 0.0261, 0.0647], ["Se", 0.4656, 0.692, 0.0033], ["Se", 0.4656, 0.6929, 0.1268], ["W", 0.6301, 0.1923, 0.064], ["Se", 0.2964, 0.8598, 0.0019], ["Se", 0.2963, 0.8643, 0.1252], ["W", 0.7977, 0.5258, 0.0649], ["Se", 0.4653, 0.1943, 0.0004], ["Se", 0.4622, 0.1905, 0.1255], ["W", 0.964, 0.8589, 0.0647], ["Se", 0.6325, 0.5266, 0.0022], ["Se", 0.6309, 0.526, 0.127], ["W", 0.9636, 0.3594, 0.0648], ["Se", 0.6302, 0.0252, 0.0018], ["Se", 0.6296, 0.026, 0.1273], ["O", 0.4118, 0.9337, 0.839], ["O", 0.586, 0.7482, 0.265], ["N", 0.1668, 0.62, 0.8026], ["Al", 0.9072, 0.9571, 0.544], ["Al", 0.9782, 0.0521, 0.6611], ["N", 0.3643, 0.3062, 0.7442], ["N", 0.6754, 0.6428, 0.4965], ["Al", 0.5947, 0.1547, 0.4784], ["Al", 0.4391, 0.5928, 0.6382], ["O", 0.4075, 0.0079, 0.2589], ["N", 0.6015, 0.2962, 0.6985], ["Al", 0.3861, 0.6961, 0.4467], ["O", 0.7317, 0.1167, 0.4643], ["Al", 0.2775, 0.8298, 0.2478], ["N", 0.2095, 0.1311, 0.4325], ["N", 0.1071, 0.4938, 0.3237], ["Al", 0.4212, 0.1714, 0.2662], ["Al", 0.1498, 0.1829, 0.3763], ["Al", 0.2418, 0.5074, 0.8048], ["Al", 0.9326, 0.6957, 0.28], ["Al", 0.6936, 0.5673, 0.6314], ["Al", 0.7202, 0.8429, 0.6668], ["Al", 0.5184, 0.5052, 0.4724], ["N", 0.5655, 0.016, 0.7409], ["N", 0.3744, 0.5341, 0.4648], ["Al", 0.5843, 0.3781, 0.3681], ["N", 0.9995, 0.5087, 0.5895], ["N", 0.8457, 0.5078, 0.2786], ["Al", 0.8428, 0.204, 0.6421], ["Al", 0.9139, 0.211, 0.4618], ["Al", 0.7317, 0.8069, 0.463], ["Al", 0.4195, 0.9619, 0.3246], ["Al", 0.8259, 0.6327, 0.5231], ["N", 0.717, 0.3289, 0.5051], ["Al", 0.3117, 0.549, 0.5271], ["N", 0.4593, 0.1424, 0.4406], ["N", 0.2937, 0.0197, 0.7127], ["Al", 0.0427, 0.8623, 0.8098], ["Al", 0.4146, 0.7105, 0.2528], ["Al", 0.4454, 0.0357, 0.5749], ["N", 0.7314, 0.5038, 0.5726], ["N", 0.8832, 0.0477, 0.2621], ["N", 0.1256, 0.1888, 0.6906], ["Al", 0.8264, 0.4045, 0.5676], ["Al", 0.1435, 0.9359, 0.3122], ["N", 0.085, 0.0345, 0.783], ["N", 0.9557, 0.8181, 0.534], ["Al", 0.8196, 0.882, 0.8657], ["O", 0.4585, 0.6339, 0.5697], ["N", 0.4296, 0.6708, 0.8116], ["N", 0.5127, 0.4859, 0.6508], ["Al", 0.2664, 0.6518, 0.3471], ["N", 0.8262, 0.578, 0.674], ["O", 0.1387, 0.2862, 0.2526], ["Al", 0.1022, 0.5883, 0.4621], ["N", 0.2947, 0.7775, 0.6931], ["N", 0.5763, 0.8284, 0.4413], ["N", 0.2188, 0.0825, 0.2574], ["O", 0.9922, 0.2601, 0.609], ["O", 0.7466, 0.2586, 0.6086], ["N", 0.5656, 0.2525, 0.3182], ["Al", 0.0131, 0.5869, 0.7692], ["Al", 0.254, 0.3629, 0.6981], ["Al", 0.4359, 0.2995, 0.8071], ["Al", 0.4901, 0.6788, 0.877], ["N", 0.8206, 0.4793, 0.7796], ["O", 0.1738, 0.9026, 0.8508], ["O", 0.5997, 0.5694, 0.7519], ["O", 0.1866, 0.3924, 0.5526], ["Al", 0.9299, 0.4248, 0.3039], ["Al", 0.5905, 0.85, 0.3718], ["Al", 0.1156, 0.1554, 0.8357], ["N", 0.0248, 0.5292, 0.7032], ["Al", 0.3701, 0.48, 0.3974], ["N", 0.5193, 0.3273, 0.2307], ["O", 0.8259, 0.0471, 0.7736], ["N", 0.9416, 0.0633, 0.8659], ["N", 0.4443, 0.6479, 0.3624], ["N", 0.9152, 0.8797, 0.4359], ["Al", 0.1089, 0.4391, 0.6042], ["Al", 0.4821, 0.8859, 0.6895], ["O", 0.1141, 0.8009, 0.2627], ["Al", 0.321, 0.7515, 0.8334], ["N", 0.4831, 0.013, 0.6407], ["N", 0.9405, 0.6114, 0.4707], ["Al", 0.2128, 0.1253, 0.731], ["N", 0.7294, 0.1897, 0.8322], ["N", 0.482, 0.4094, 0.412], ["Al", 0.8103, 0.4198, 0.7107], ["Al", 0.0774, 0.2091, 0.5651], ["Al", 0.5235, 0.408, 0.7081], ["Al", 0.5883, 0.354, 0.5427], ["Al", 0.2086, 0.42, 0.2982], ["N", 0.9837, 0.1293, 0.5069], ["N", 0.5361, 0.7496, 0.6878], ["O", 0.195, 0.8766, 0.4645], ["N", 0.0337, 0.0376, 0.5955], ["O", 0.822, 0.2596, 0.703], ["N", 0.7601, 0.8942, 0.3452], ["O", 0.5813, 0.0119, 0.3545], ["N", 0.346, 0.7123, 0.9003], ["N", 0.8451, 0.7837, 0.8153], ["N", 0.0756, 0.8001, 0.646], ["N", 0.6554, 0.8264, 0.8901], ["Al", 0.0132, 0.8019, 0.4689], ["Al", 0.5881, 0.2063, 0.6395], ["Al", 0.8753, 0.0896, 0.3367], ["N", 0.9764, 0.1617, 0.403], ["N", 0.4936, 0.9843, 0.5166], ["N", 0.489, 0.1697, 0.8002], ["O", 0.2339, 0.6631, 0.4106], ["Al", 0.2075, 0.5881, 0.6998], ["Al", 0.5182, 0.5997, 0.3072], ["Al", 0.0828, 0.8945, 0.587], ["N", 0.0509, 0.0436, 0.3328], ["Al", 0.0296, 0.0671, 0.4515], ["N", 0.8597, 0.2534, 0.3348], ["O", 0.5058, 0.2136, 0.5829], ["Al", 0.3908, 0.2514, 0.4518], ["N", 0.219, 0.3592, 0.361], ["O", 0.2935, 0.5102, 0.7395], ["Al", 0.9034, 0.9441, 0.7646], ["Al", 0.6909, 0.3252, 0.8153], ["N", 0.2511, 0.5002, 0.649], ["N", 0.4514, 0.5118, 0.8996], ["O", 0.4567, 0.354, 0.5088], ["Al", 0.9942, 0.605, 0.6443], ["Al", 0.8317, 0.4267, 0.4506], ["Al", 0.5629, 0.0545, 0.8087], ["O", 0.3629, 0.5353, 0.2691], ["N", 0.1794, 0.3462, 0.8382], ["O", 0.6047, 0.51, 0.3191], ["N", 0.7918, 0.0326, 0.6631], ["N", 0.9855, 0.3984, 0.4429], ["Al", 0.7654, 0.859, 0.2738], ["Al", 0.2101, 0.8429, 0.7333], ["N", 0.3549, 0.7854, 0.3026], ["N", 0.2601, 0.9242, 0.5735], ["Al", 0.0331, 0.3488, 0.3793], ["Al", 0.6278, 0.9528, 0.4941], ["Al", 0.2761, 0.9022, 0.6459], ["Al", 0.9448, 0.7587, 0.6966], ["Al", 0.2895, 0.0145, 0.4188], ["Al", 0.4888, 0.6437, 0.7501], ["O", 0.8412, 0.7682, 0.2565], ["O", 0.7247, 0.362, 0.3957], ["Al", 0.3306, 0.0478, 0.8444], ["Al", 0.0693, 0.1041, 0.267], ["Al", 0.7469, 0.0896, 0.7252], ["Al", 0.73, 0.5838, 0.7953], ["N", 0.2629, 0.6768, 0.5045], ["Al", 0.6341, 0.721, 0.554], ["O", 0.9793, 0.7854, 0.3398], ["Al", 0.2939, 0.8525, 0.5152], ["Al", 0.6797, 0.2059, 0.3528], ["N", 0.2825, 0.9722, 0.3541], ["Al", 0.3093, 0.357, 0.8805], ["N", 0.0391, 0.7607, 0.7559], ["Al", 0.9126, 0.8817, 0.3656], ["O", 0.7137, 0.7363, 0.6131], ["O", 0.6072, 0.4255, 0.8293], ["N", 0.7284, 0.8909, 0.5263], ["Al", 0.6574, 0.4156, 0.2744], ["N", 0.3042, 0.1994, 0.8586], ["Al", 0.478, 0.1261, 0.7303], ["N", 0.8807, 0.8786, 0.6998], ["Al", 0.8475, 0.1301, 0.8345], ["O", 0.3242, 0.7389, 0.2075], ["H", 0.2019, 0.3125, 0.2247], ["H", 0.8587, 0.0976, 0.2364], ["H", 0.4909, 0.3619, 0.2012], ["H", 0.2182, 0.0425, 0.2231], ["H", 0.6555, 0.8872, 0.9179], ["H", 0.2669, 0.631, 0.9168], ["H", 0.5315, 0.5038, 0.9114], ["H", 0.3715, 0.7915, 0.9236]]}, "definitions": "The barrier for holes is the channel's valence edge less the insulator's, and that for electrons is the insulator's conduction edge less the channel's. By our own rule, the glass's valence edge passes over one filled level for every 20 anions, which in oxides usually puts it 0.2 to 0.7 eV under the highest, and with nitrogen can put it further. Its conduction edge passes over up to as many empty levels that are spread over fewer than ten atoms.", "run_times": ["r²SCAN and HSE06 on the channel in our DFT code, 2 runs (3 to 12 atoms): 24 to 45 s each on 16 vCPUs (AMD EPYC, Intel Xeon).", "melt, quench and vibrations of the glass with PET-MAD, 6 runs (135 atoms): 2,981 to 3,969 s each on 4 vCPUs (AMD EPYC).", "r²SCAN relaxation of the glass in our DFT code, 6 runs (135 atoms): 101 to 313 s each on 16 vCPUs (AMD EPYC, Intel Xeon).", "levels of the glass in our DFT code, once with HSE06 and twice with dielectric-dependent PBE0, 6 runs (135 atoms): 125 to 267 s each on 16 vCPUs (AMD EPYC).", "melt and quench of the film with PET-MAD, 16 runs (176 atoms): 951 to 3,625 s each on 4 vCPUs (AMD EPYC, Intel Xeon).", "relaxation of the sheet on the film with PET-MAD and D3, 16 runs (212 atoms): 195 to 1,194 s each on 4 vCPUs (AMD EPYC, Intel Xeon).", "r²SCAN+rVV10 relaxation of the stack in our DFT code, 16 runs (212 atoms): 58 to 149 s each on 16 vCPUs (AMD EPYC, Intel Xeon)."]}